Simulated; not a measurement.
{"formula": "BaMo(PO4)2", "space_group": "P-1", "property": "quasiparticle band gap", "method": {"name": "G₀W₀ from r²SCAN, without phonons or spin–orbit coupling, but for the values that name the coupling", "program": "VASP 6.6.1", "known_error": "We have no test on such magnets, and in our tests on 16 magnetic insulators of 3d metals, G₀W₀ from r²SCAN missed the measured gap, mostly an optical one, by 0.35 eV on average and by 1.1 at worst, and was usually too narrow."}, "notes": ["The d orbitals of Mo are filled as in the ground state, but neither r²SCAN nor G₀W₀ has a U.", "Whether the gap is direct is judged in the zone of the magnetic cell, which is twice as large as the crystal's primitive cell and folds its bands.", "VASP gives the quasiparticle levels, in the ground state's magnetic order, and our own scripts extrapolate them in k-points and basis and interpolate them between k-points.", "The remaining notes are on the crystal's structure and ground state.", "The gap in r²SCAN+U may be too narrow, but a U on Mo or W can also open a gap in a crystal that is really a metal.", "r²SCAN+U can choose the wrong magnetic order, or give one to a crystal that really has none.", "With a U, an order of the d orbitals can distort a crystal far more than it really does."], "structure": {"cell": {"a": 4.881, "b": 4.901, "c": 7.862, "alpha": 85.58, "beta": 86.2, "gamma": 65.49}, "sites": [["Ba", "1a", 0, 0, 0], ["Mo", "1b", 0, 0, 0.5], ["P", "2i", 0.3691, 0.3729, 0.2896], ["O", "2i", 0.2295, 0.2437, 0.4383], ["O", "2i", 0.2504, 0.714, 0.3097], ["O", "2i", 0.2833, 0.7744, 0.6886], ["O", "2i", 0.3079, 0.3168, 0.1127]], "relaxed_in": "r²SCAN+U (U = 2.7 eV on Mo)", "starting_structure": "a measured one from the Crystallography Open Database"}, "values": {"band_gap_eV": 2.31, "gap_type": "indirect, but nearly direct", "least_direct_gap_eV": 2.39, "numerical_error_eV": 0.19, "band_gap_with_spin_orbit_eV": 2.29, "band_gap_in_r²SCAN_eV": 0.67, "quasiparticle_weight_at_valence_top": 0.74, "quasiparticle_weight_at_conduction_bottom": 0.73}, "ground_state": {"method": "r²SCAN+U", "program": "our DFT code", "energy_above_hull_meV_per_atom": 0, "band_gap_eV": 1.74, "magnetic_order": "antiferromagnetic"}, "notes_on_the_results": {"notes": ["By their charge within the atoms' spheres, the states at the top are 58% Mo d and 24% O p, and those at the bottom 62% Mo d and 18% O p. In these runs r²SCAN's own gap is 0.67 eV. The electrons' permittivity ε∞, in the RPA on r²SCAN's orbitals, is 3.2 on the finest mesh. The quasiparticles' weights Z are 0.74 at the top and 0.73 at the bottom.", "Convergence: meshes of 8 and 12 k-points, with the screening and the empty bands cut off at 100 eV, put the two edge states 2.29 eV apart. Extrapolating the mesh changes that by −0.01 eV, and extrapolating the basis by +0.03 eV. These steps are numerical, and only their sum is G₀W₀'s gap. The basis's effect was found on a coarse mesh, in the chemical cell with parallel spins, with cutoffs of up to 340 eV, and carried to these states by a fit on their orbitals. The gap's numerical error is about ±0.19 eV, mostly from the basis.", "With spin–orbit coupling and the spins along c, the gap is 2.29 eV. The shifts are those of like states in self-consistent r²SCAN+U, at the edges' k-points and others near them in energy. That run has a U of 4 eV, starts from the collinear filling of the d orbitals, and tries no other.", "The remaining notes are on the crystal's structure and ground state.", "The crystal's relaxation began in space group C2/m with 12 atoms in the primitive cell, and didn't keep that symmetry."]}, "run_times": {"this_property": ["Our DFT code, r²SCAN+U single point with band energies (24 atoms, 120 k-points, bands at 5 k-points, spin-polarised): 27 s on 16 vCPUs (AMD EPYC)."]}}